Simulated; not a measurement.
{"formula": "La4FeIn", "space_group": "Immm", "property": "Bader charges", "method": {"name": "r²SCAN, with Bader's analysis of the density", "program": "our DFT code", "known_error": "In our tests on over 100 crystals, our DFT code's and VASP's mean charges of an element differed by 0.01 e in the median, and by about 0.3 e at most, in perchlorates, where our DFT code's match a calculation with all the electrons."}, "notes": ["Sites are numbered by element in the order of the structure's list, and are given only where an element's atoms differ by 0.05 e or more.", "A Bader charge is not an oxidation state: in a salt it's usually smaller, and in an alloy it also counts how the atoms share the space.", "Our own script averages the atoms' charges, and gives any maximum of the density on a bond between two like atoms of a non-metal or metalloid to those atoms.", "Electrons between the atoms, as in an electride, count as an atom's unless the density has a maximum there.", "The remaining notes are on the crystal's structure and ground state.", "r²SCAN puts the magnetic metals Cr, Fe and Co too low in energy beside many of their compounds, so one that has been made can seem unstable, most of all where that element is among its competing phases.", "r²SCAN can give a metal moments that are too large, or that the real one lacks, and can choose the wrong order."], "structure": {"cell": {"a": 6.14, "b": 7.405, "c": 16.025}, "sites": [["La", "4g", 0, 0.2811, 0], ["La", "4i", 0, 0, 0.188], ["La", "8l", 0, 0.237, 0.3802], ["Fe", "4e", 0.3093, 0, 0], ["In", "4j", 0.5, 0, 0.3047]], "relaxed_in": "r²SCAN", "starting_structure": "a guess, made by putting other elements into a known structure and scaling its cell"}, "values": {"mean_charges_e": {"La": 0.78, "Fe": -1.3, "In": -1.81}, "charges_of_unlike_sites_e": {"La1": 0.48, "La2": 0.93, "La3": 0.85}, "mean_basin_volumes_Å3": {"La": 29.0, "Fe": 22.7, "In": 43.3}}, "ground_state": {"method": "r²SCAN", "program": "our DFT code", "energy_above_hull_meV_per_atom": 79, "magnetic_order": "antiferromagnetic"}, "notes_on_the_results": {"notes": ["The remaining notes are on the crystal's structure and ground state.", "The crystal's relaxation began in space group C2/c with 12 atoms in the primitive cell, and ended within 0.03 Å of the higher symmetry of space group Immm."]}, "run_times": {"this_property": ["Our DFT code, r²SCAN single point with Bader charges (24 atoms, 120 k-points, spin-polarised): 8.3 min on 16 vCPUs (Intel Xeon)."]}}